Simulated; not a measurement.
{"formula": "Sr3BiO6", "space_group": "R-3", "property": "Raman spectrum", "method": {"name": "harmonic modes at Γ, from force constants by displacements in r²SCAN", "program": "The DFT code, with our own scripts for the modes and their symmetries", "known_error": "In our tests on 8 metals, half of 23 measured Raman lines were met within 2.1%, but three were 13 to 15% off."}, "notes": ["Only a few kinds of bond are examined in naming a mode's motion, so it may also stretch others.", "The lines' areas aren't calculated.", "Scattering by magnons is left out.", "The k-points can move a metal's low modes far: in our tests a denser mesh raised one by half in one metal, and made a large imaginary one real in another.", "The vibrations are calculated without spin–orbit coupling, which can shift them with such heavy atoms.", "The remaining notes are on the crystal's structure and ground state.", "r²SCAN can give a metal moments that are too large, or that the real one lacks, and can choose the wrong order."], "caution": "Some of these results are doubtful; see the notes after them.", "values": {"lines_allowed_by_symmetry": 18, "strongest_line_cm-1": null, "strongest_line_percent_of_area": null, "strongest_line_efficiency_1e-9_per_cm_per_sr": null, "total_efficiency_1e-9_per_cm_per_sr": null, "lines": [{"frequency_cm-1": 109, "symmetry": "Eg", "kinetic_energy_and_motion": "Sr 96%"}, {"frequency_cm-1": 114, "symmetry": "Ag", "kinetic_energy_and_motion": "Sr 95%"}, {"frequency_cm-1": 131, "symmetry": "Ag", "kinetic_energy_and_motion": "Sr 98%"}, {"frequency_cm-1": 137, "symmetry": "Eg", "kinetic_energy_and_motion": "Sr 95%"}, {"frequency_cm-1": 147, "symmetry": "Ag", "kinetic_energy_and_motion": "Sr 82%, O 18%"}, {"frequency_cm-1": 175, "symmetry": "Eg", "kinetic_energy_and_motion": "Sr 91%"}, {"frequency_cm-1": 199, "symmetry": "Eg", "kinetic_energy_and_motion": "O 95%; turns BiO₆ groups"}, {"frequency_cm-1": 217, "symmetry": "Ag", "kinetic_energy_and_motion": "O 86%; turns BiO₆ groups"}, {"frequency_cm-1": 220, "symmetry": "Eg", "kinetic_energy_and_motion": "O 92%; turns BiO₆ groups"}, {"frequency_cm-1": 258, "symmetry": "Ag", "kinetic_energy_and_motion": "O 96%; turns BiO₆ groups"}, {"frequency_cm-1": 310, "symmetry": "Eg", "kinetic_energy_and_motion": "O 97%; bends BiO₆ groups"}, {"frequency_cm-1": 312, "symmetry": "Ag", "kinetic_energy_and_motion": "O 97%; bends BiO₆ groups"}, {"frequency_cm-1": 325, "symmetry": "Ag", "kinetic_energy_and_motion": "O 99%; bends BiO₆ groups"}, {"frequency_cm-1": 348, "symmetry": "Eg", "kinetic_energy_and_motion": "O 98%; bends BiO₆ groups"}, {"frequency_cm-1": 443, "symmetry": "Eg", "kinetic_energy_and_motion": "O 100%; stretches Bi–O antisymmetrically"}, {"frequency_cm-1": 470, "symmetry": "Eg", "kinetic_energy_and_motion": "O 100%; stretches Bi–O antisymmetrically"}, {"frequency_cm-1": 527, "symmetry": "Ag", "kinetic_energy_and_motion": "O 100%; stretches Bi–O symmetrically"}, {"frequency_cm-1": 573, "symmetry": "Ag", "kinetic_energy_and_motion": "O 100%; stretches Bi–O symmetrically"}], "optical_modes_by_where_symmetry_allows_them": {"Raman": "9Ag + 9Eg", "infrared": "10Au + 10Eu"}}, "structure": {"cell": {"a": 10.123, "c": 11.816}, "sites": [["Sr", "18f", 0.0376, 0.2681, 0.2083], ["Bi", "3a", 0, 0, 0], ["Bi", "3b", 0, 0, 0.5], ["O", "18f", 0.0258, 0.1767, 0.8915], ["O", "18f", 0.0284, 0.191, 0.4066]], "relaxed_in": "r²SCAN", "starting_structure": "a calculated one from the Alexandria database"}, "ground_state": {"method": "r²SCAN", "program": "dft", "energy_above_hull_meV_per_atom": 91, "magnetic_order": "ferromagnetic"}, "notes_on_the_results": {"notes": ["In r²SCAN the crystal has no gap, so any laser would be in resonance.", "A separate calculation of its harmonic spectrum, by frozen waves, found no imaginary mode at its own wavevectors.", "The remaining notes are on the crystal's structure and ground state.", "The crystal's carriers and moments are those of holes in its anions' p bands. A functional without exact exchange spreads such holes too far, and so can a hybrid on the same symmetric structure. A real crystal would probably trap them, on single anions or in bonds between two, and not be a magnetic metal."]}, "run_times": {"this_property": ["r²SCAN finite-difference Γ-point phonons with their ground state (20 atoms, 250 k-points, spin-polarised): 39 min on 16 vCPUs (AMD EPYC)."]}}